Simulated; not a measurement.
{"formula": "Y2MgGa9", "space_group": "P4/mmm", "property": "relaxed structure and formation energy", "method": {"name": "r²SCAN", "program": "dft", "known_error": "On alloys and other crystals with few anions or none in our tests, it missed measured formation enthalpies by 0.05 eV per atom and volumes by 1.5% on average. Its competing phases and elements may have used any of our builds. Put on one zero, their energies agreed within 0.13 meV per atom in nine of ten, but about one magnetic run in fifty ended in another state."}, "notes": ["The hull is built from a list of measured and predicted phases of these elements, in the same method. Most of those were relaxed by a learned potential and then loosely by DFT, which in a few left the potential's cell as it was.", "In our tests the cohesive energies of 22 transition metals missed by 0.4 eV per atom on average, and a compound carries its elements' errors in proportion.", "The states at the Fermi level are averaged over about 0.1 eV.", "A label such as Ga1 counts that element's sites, in the structure's order.", "The formation energy is relative to hcp Y (ferromagnetic in r²SCAN, unlike the real metal; the moments lower that metal by about 40 meV per Y atom), hcp Mg and α-Ga.", "Our list of phases has no other structure of this formula, so none was compared."], "structure": {"cell": {"a": 4.219, "c": 12.609}, "sites": [["Y", "2g", 0, 0, 0.328], ["Mg", "1a", 0, 0, 0], ["Ga", "1c", 0.5, 0.5, 0], ["Ga", "2e", 0, 0.5, 0.5], ["Ga", "2h", 0.5, 0.5, 0.3416], ["Ga", "4i", 0, 0.5, 0.1547]], "relaxed_in": "r²SCAN", "before_relaxation": {"source": "a calculated one from the Alexandria database", "space_group": "P4/mmm", "cell": {"a": 4.273, "c": 12.673}, "sites": [["Y", "2g", 0, 0, 0.3309], ["Mg", "1a", 0, 0, 0], ["Ga", "1c", 0.5, 0.5, 0], ["Ga", "2e", 0, 0.5, 0.5], ["Ga", "2h", 0.5, 0.5, 0.3346], ["Ga", "4i", 0, 0.5, 0.1567]]}}, "values": {"formation_energy_eV_per_atom": -0.359, "energy_above_hull_meV_per_atom": 75, "cohesive_energy_eV_per_atom": 3.32, "band_gap_eV": 0.0, "states_at_fermi_level_per_eV_per_atom": 0.38, "unenhanced_sommerfeld_coefficient_mJ_per_K2_per_mol_of_atoms": 0.9, "density_g_per_cm3": 6.14, "volume_Å3_per_atom": 18.7, "magnetic_order": "none", "dimensions_of_bonding": 3, "is_polar": false, "nearest_neighbours_Å": {"Ga–Ga": 2.87, "Mg–Ga": 2.87, "Y–Ga": 2.99}, "neighbours": {"Y": "12 Ga (4 at 2.99, 4 at 3.03 and 4 at 3.04 Å) [cuboctahedron]", "Mg": "12 Ga (8 at 2.87 and 4 at 2.98 Å) [cuboctahedron]", "Ga1": "8 Ga at 2.87 Å and 4 Mg at 2.98 Å [cuboctahedron]", "Ga2": "8 Ga (4 at 2.91 and 4 at 2.98 Å) and 4 Y at 3.03 Å [cuboctahedron]", "Ga3": "8 Ga (4 at 2.91 and 4 at 3.16 Å) and 4 Y at 2.99 Å [cuboctahedron]", "Ga4": "2 Mg at 2.87 Å, 8 Ga (2 at 2.87, 4 at 2.98 and 2 at 3.16 Å) and 2 Y at 3.04 Å [cuboctahedron]"}, "lowest_mixture_of_other_formulas": [{"formula": "Y3Ga8", "space_group": "C2/m", "share_of_atoms": 0.504, "formation_energy_eV_per_atom": -0.64, "structure_is_by_analogy": true}, {"formula": "Mg2Ga5", "space_group": "I4/mmm", "share_of_atoms": 0.292, "formation_energy_eV_per_atom": -0.137, "structure_is_from": "the Materials Project"}, {"formula": "YGa6", "space_group": "P4/nbm", "share_of_atoms": 0.204, "formation_energy_eV_per_atom": -0.345, "structure_is_from": "the Materials Project"}], "energy_above_that_mixture_meV_per_atom": 75}, "notes_on_the_results": {"notes": ["DFT reaches this structure both by itself and after a learned potential has taken the relaxation's first steps. No distortion of lower symmetry was looked for, except any that an order of spins or orbitals brings, so the crystal may be unstable against one.", "The relaxed crystal is itself among the listed phases, one from Alexandria.", "No moments survive from a start with parallel spins."]}, "run_times": {"relaxation_and_ground_state": ["The learned potential PET-MAD, first guess at the structure, which DFT may not use (12 atoms): 15 s on 4 vCPUs (AMD EPYC).", "r²SCAN single point, 5 runs (12 atoms): from 8 s (144 k-points, light settings) to 25 s (392 k-points) on 4 vCPUs (AMD EPYC), summing to 85 s.", "r²SCAN relaxation (12 atoms, 243 k-points, 5 steps): 8 s on 16 vCPUs (AMD EPYC).", "r²SCAN relaxation (12 atoms, 100 k-points, 5 steps): 18 s on 4 vCPUs (AMD EPYC).", "r²SCAN single point with band energies (12 atoms, 196 k-points, bands at 121 k-points): 9 s on 16 vCPUs (AMD EPYC).", "Together these used 12 vCPU-minutes."]}}